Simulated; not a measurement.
{"formula": "Sc3GaO6", "space_group": "Cmc2_1", "property": "spontaneous polarisation and its reversal", "method": {"name": "r²SCAN, by the Berry phase along a path from a relaxed non-polar structure, at 0 K", "program": "The DFT code, with our own scripts for that structure, the path, the branch and the barrier", "known_error": "In our tests on 22 ferroelectric phases, the polarisation at 0 K was typically 28% from the one measured at finite temperature and usually too high, by half or more in all five with barriers under 5 meV per atom. At worst it was 6.6 times the measured one in SrBi₂Ta₂O₉ and 3.5 times in Sn₂P₂S₆, or 1.9 and 2.3 times other published values, which we took up only after seeing those misses. No measurement tests the barrier or the field."}, "notes": ["The polarisation by this route is the change from the reference, a non-polar structure halfway to the reversed crystal, on the one branch that the Berry phase follows over 7 points of a path from there to the crystal, which are interpolated and not relaxed. It is the charge that this route carries, and one that moves other atoms, or turns whole molecules, can give another size or the opposite sign.", "The reference was relaxed with its symmetry held, and is given with its own axes, origin and order of sites.", "The ideal field comes from the path's steepest slope of the energy against the polarisation, with the whole crystal turning over at once. Real crystals switch at far lower fields, by moving the walls between domains, if they don't break down first.", "Of four far references that were found, DFT was given only the two that a learned potential, PET-OMat, chose after relaxing each itself. No value here is the potential's.", "References were sought only in the crystal's primitive cell. An antipolar order that needs a larger cell wasn't tried, and could lie far lower, even below the crystal.", "Beside a near reference, a far one is taken for the top of the polar well only where a firm path with a low barrier leads to it.", "The remaining notes are on the crystal's structure and ground state.", "The gap in r²SCAN is typically 20 to 30% too narrow, by our tests."], "caution": "Some of these results are doubtful; see the notes after them.", "values": {"spontaneous_polarisation_μC_per_cm2": null, "switching_barrier_upper_bound_meV_per_atom": 164, "polar_well_depth_upper_bound_meV_per_atom": 65.0, "ideal_switching_field_upper_bound_MV_per_cm": 408, "polarisation_by_this_route_μC_per_cm2": 19.5, "its_components_along_the_axes_μC_per_cm2": {"c": -19.5}, "quanta_between_branches_μC_per_cm2": {"c": 37.1}, "shifts_along_the_polarisation_Å": {"Sc1": -0.12, "Sc2": 0.5, "Ga": -0.34, "O1": -0.02, "O2": -1.09, "O3": 0.51, "O4": 0.05}, "reference_band_gap_eV": 3.46, "reference_energy_above_the_crystal_meV_per_atom": 128, "reference_structure": {"space_group": "C2/c", "cell": {"a": 8.079, "b": 9.755, "c": 5.668, "beta": 93.63}, "sites": [["Sc", "4e", 0, 0.0573, 0.25], ["Sc", "8f", 0.1335, 0.3873, 0.5366], ["Ga", "4c", 0.25, 0.25, 0], ["O", "4e", 0, 0.474, 0.25], ["O", "4e", 0, 0.7358, 0.25], ["O", "8f", 0.1665, 0.2279, 0.2905], ["O", "8f", 0.1745, 0.0375, 0.9795]]}}, "structure": {"cell": {"a": 8.285, "b": 10.42, "c": 5.117}, "sites": [["Sc", "4a", 0, 0.0995, 0], ["Sc", "8b", 0.1929, 0.3967, 0.0573], ["Ga", "4a", 0, 0.3038, 0.5798], ["O", "4a", 0, 0.2844, 0.227], ["O", "4a", 0, 0.4625, 0.7453], ["O", "8b", 0.1617, 0.0236, 0.2779], ["O", "8b", 0.1639, 0.2288, 0.7737]], "relaxed_in": "r²SCAN", "starting_structure": "a calculated one from the Alexandria database"}, "ground_state": {"method": "r²SCAN", "program": "dft", "energy_above_hull_meV_per_atom": 61, "magnetic_order": "none"}, "notes_on_the_results": {"notes": ["The polarisation is given as this route's and not as the crystal's, since another route gives a different one, and might be the easier if the paths were relaxed.", "The shifts of the crystal's sites run from the reference to the crystal, and are measured from the mean of the O atoms. The largest shift in any direction is 1.17 Å, of Sc.", "The path has a hump, 54% of the way from the crystal to the reference. It may be far smaller or absent on a better path, and another route could be easier. Without the hump, the barrier would be the reference's own height.", "The path has a gap at every point that was calculated.", "Another reference, in space group P2_1/m, lies 173 meV per atom above the crystal. Its unrelaxed path's barrier is 173 meV per atom. By that route the polarisation would be 36.2 μC/cm² along +c, since other atoms end in other places, and so more or less charge is carried across the crystal.", "Another reference, in space group C2/c, lies 161 meV per atom above the crystal. Its unrelaxed path's barrier is 175 meV per atom. By that route the polarisation would be 36.2 μC/cm² along +c, since other atoms end in other places, and so more or less charge is carried across the crystal.", "Another reference, in space group P-1, lies 65.0 meV per atom above the crystal, so the polar well is at most that deep. Its unrelaxed path's barrier is 309 meV per atom. By that route the polarisation would be 36.2 μC/cm² along +c, since other atoms end in other places, and so more or less charge is carried across the crystal.", "Another reference, in space group C2/c, lies 320 meV per atom above the crystal. Its unrelaxed path's barrier is 320 meV per atom. By that route the polarisation would be 36.2 μC/cm² along +c, since other atoms end in other places, and so more or less charge is carried across the crystal.", "The search went on to far references, which take a large shear, or a shift of over 1.2 Å for some atom or 0.56 Å as a root mean square. Their paths' values are printed only for comparison, since a real crystal may well not switch by so long a route.", "A far one, in space group P2_1/c, lies 31.0 meV per atom above the crystal. Its unrelaxed path's barrier is 356 meV per atom, and it carries 75.2 μC/cm².", "A far one, in space group P-1, lies 221 meV per atom above the crystal. Its unrelaxed path's barrier is 423 meV per atom, and it carries 19.5 μC/cm².", "The remaining notes are on the crystal's structure and ground state.", "Another structure of this formula, one from Alexandria in space group R-3, lies 50 meV per atom below the crystal."]}, "run_times": {"this_property": ["r²SCAN relaxation, 14 runs (20 atoms): from 5 s (48 k-points, 2 steps) to 22 s (48 k-points, 12 steps) on 16 vCPUs (AMD EPYC), summing to 2.6 min.", "r²SCAN relaxation (20 atoms, 48 k-points, 13 steps): 31 s on 4 vCPUs (AMD EPYC).", "r²SCAN single point, 7 runs (20 atoms): from 9 s (175 k-points) to 12 s (160 k-points) on 16 vCPUs (AMD EPYC), summing to 72 s.", "r²SCAN single point (20 atoms, 168 k-points): 18 s on 4 vCPUs (AMD EPYC).", "r²SCAN single point with band energies, 10 runs (20 atoms): from 8 s (48 k-points, bands at 100 k-points) to 18 s (45 k-points, bands at 145 k-points) on 16 vCPUs (AMD EPYC), summing to 1.8 min.", "r²SCAN single point with band energies, 7 runs (20 atoms): from 12 s (48 k-points, bands at 5 k-points) to 17 s (48 k-points, bands at 16 k-points) on 4 vCPUs (AMD EPYC), summing to 99 s.", "r²SCAN single point with Berry-phase polarisation, 22 runs (20 atoms): from 7 s (80 k-points) to 15 s (150 k-points) on 16 vCPUs (AMD EPYC), summing to 3.9 min.", "r²SCAN single point with Berry-phase polarisation, 30 runs (20 atoms): from 14 s to 29 s (both of those: 80 k-points) on 4 vCPUs (AMD EPYC), summing to 12 min.", "The learned potential PET-OMat, screening of polarisation-switching paths (20 atoms, 4 paths): 37 s on 4 vCPUs (AMD EPYC).", "Together these used 3.5 vCPU-hours."]}}